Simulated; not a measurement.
{"formula": "BiMg2VO6", "space_group": "Cmcm", "property": "phonon spectrum", "method": {"name": "harmonic phonons by finite displacements in r²SCAN", "program": "Our DFT code for the forces and phonopy 4.13 for the interpolation, with our own scripts for the force constants and sums", "known_error": "In our tests of r²SCAN, 11 of 136 crystals with a measured structure had an imaginary mode, and in 7 crystals whose lowest mode was at 20i to 73i cm⁻¹, VASP's lay within 9 cm⁻¹ of it."}, "notes": ["The force constants are from frozen waves at 6 distinct wavevectors, on a superlattice that is at least 10 Å across.", "The LO–TO splitting is from Born charges and ε∞ found by perturbation theory in our DFT code with r²SCAN.", "The optical frequencies at Γ are without the shift of the longitudinal modes.", "The zone's boundary is listed only where a wave doubles the cell.", "The dispersion's lines are in the reciprocal axes of the conventional cell, and run from Γ up to the wave that doubles the primitive cell. A point with * is interpolated, which is least sure for the lowest branches, and can make a real mode imaginary. At ζ = 0 the longitudinal modes have their shift for that direction.", "A negative frequency is an imaginary one.", "Wavevectors q are in the reciprocal axes of the conventional cell. After ≡ comes the shortest equivalent one.", "The vibrations are calculated without spin–orbit coupling, which can shift them with such heavy atoms.", "The remaining notes are on the crystal's structure and ground state.", "With spin–orbit coupling a gap in r²SCAN is usually too narrow, so it needn't be nearer the real one than the gap without."], "caution": "Some of these results are doubtful; see the notes after them.", "values": {"has_imaginary_modes": true, "most_imaginary_frequency_cm-1": -42, "most_imaginary_at": "q = (1, 0, 0) ≡ (0, 1, 0)", "highest_frequency_cm-1": 990, "optical_frequencies_at_gamma_cm-1": [-26, 54, 64, 88, 93, 101, 113, 134, 145, 147, 162, 175, 177, 181, 185, 250, 253, 253, 285, 295, 299, 302, 310, 321, 342, 344, 348, 351, 354, 359, 385, 388, 388, 389, 390, 399, 409, 410, 421, 442, 445, 450, 479, 483, 491, 521, 538, 550, 586, 755, 791, 863, 874, 892, 929, 936, 953], "highest_longitudinal_frequency_at_gamma_cm-1": 983, "frequencies_at_zone_boundary_cm-1": {"q = (1, 0, 0) ≡ (0, 1, 0)": [-42, 37, 58, 59, 71, 74, 85, 91, 132, 139, 139, 145, 147, 158, 164, 166, 182, 200, 210, 236, 239, 267, 270, 304, 326, 331, 337, 342, 348, 358, 359, 371, 374, 381, 382, 387, 391, 393, 409, 414, 426, 431, 434, 440, 448, 480, 480, 504, 536, 544, 566, 591, 753, 792, 856, 890, 890, 933, 934, 990], "q = (1/2, 1/2, 0)": [31, 37, 45, 65, 74, 85, 89, 95, 98, 120, 130, 138, 142, 144, 170, 184, 192, 201, 228, 242, 268, 274, 299, 299, 300, 309, 334, 337, 339, 351, 366, 366, 371, 385, 387, 393, 393, 395, 402, 406, 410, 414, 426, 442, 467, 492, 495, 520, 523, 538, 552, 586, 754, 792, 864, 880, 925, 934, 944, 966], "q = (1/2, 1/2, 1/2)": [37, 37, 67, 67, 74, 74, 108, 108, 126, 126, 155, 155, 171, 171, 190, 190, 252, 252, 256, 256, 270, 270, 288, 288, 314, 314, 329, 329, 358, 358, 364, 364, 376, 376, 393, 393, 405, 405, 420, 420, 426, 426, 468, 468, 471, 471, 491, 491, 522, 522, 544, 544, 809, 809, 863, 863, 928, 928, 944, 944], "q = (1, 0, 1/2) ≡ (0, 1, 1/2)": [39, 39, 62, 62, 73, 73, 126, 126, 129, 129, 141, 141, 149, 149, 180, 180, 252, 252, 271, 271, 278, 278, 305, 305, 312, 312, 335, 335, 336, 336, 363, 363, 384, 384, 391, 391, 404, 404, 406, 406, 454, 454, 463, 463, 475, 475, 481, 481, 513, 513, 552, 552, 802, 802, 878, 878, 911, 911, 952, 952], "q = (0, 0, 1/2)": [49, 49, 63, 63, 66, 66, 115, 115, 138, 138, 160, 160, 162, 162, 191, 191, 238, 238, 250, 250, 273, 273, 283, 283, 294, 294, 331, 331, 361, 361, 368, 368, 382, 382, 399, 399, 405, 405, 412, 412, 434, 434, 465, 465, 469, 469, 491, 491, 518, 518, 556, 556, 812, 812, 889, 889, 910, 910, 939, 939]}, "dispersion_cm-1": {"(ζ, 0, 0)": {"ζ = 0": [-26, 0, 0, 0, 64, 81, 88, 93, 101, 113, 134, 145, 147, 162, 177, 177, 181, 185, 250, 253, 253, 285, 295, 299, 302, 310, 321, 342, 344, 348, 351, 354, 359, 385, 388, 389, 389, 390, 399, 409, 410, 442, 445, 450, 479, 483, 491, 503, 538, 543, 550, 586, 755, 791, 863, 874, 929, 936, 953, 963], "ζ = 1/2*": [19, 30, 52, 64, 70, 85, 92, 92, 99, 104, 133, 142, 155, 155, 166, 171, 200, 207, 227, 236, 263, 279, 280, 300, 313, 320, 333, 335, 337, 351, 365, 368, 369, 383, 385, 392, 394, 397, 400, 405, 407, 418, 425, 442, 471, 495, 495, 508, 527, 539, 556, 586, 754, 792, 859, 883, 921, 937, 944, 969], "ζ = 1": [-42, 37, 58, 59, 71, 74, 85, 91, 132, 139, 139, 145, 147, 158, 164, 166, 182, 200, 210, 236, 239, 267, 270, 304, 326, 331, 337, 342, 348, 358, 359, 371, 374, 381, 382, 387, 391, 393, 409, 414, 426, 431, 434, 440, 448, 480, 480, 504, 536, 544, 566, 591, 753, 792, 856, 890, 890, 933, 934, 990]}, "(0, ζ, 0)": {"ζ = 0": [-26, 0, 0, 0, 54, 64, 88, 93, 101, 119, 134, 145, 147, 162, 175, 177, 181, 185, 250, 253, 253, 291, 295, 299, 302, 310, 321, 342, 344, 348, 354, 359, 383, 385, 388, 389, 389, 390, 399, 410, 420, 421, 442, 445, 450, 479, 483, 521, 538, 550, 550, 591, 755, 791, 874, 887, 892, 929, 936, 983], "ζ = 1/2*": [-34, 27, 28, 55, 69, 71, 76, 92, 111, 128, 148, 149, 155, 156, 165, 167, 176, 183, 231, 247, 258, 274, 285, 307, 312, 314, 329, 343, 349, 349, 353, 377, 377, 383, 384, 387, 389, 391, 406, 409, 421, 425, 441, 441, 449, 479, 484, 513, 537, 547, 558, 591, 754, 792, 865, 889, 890, 932, 935, 987], "ζ = 1": [-42, 37, 58, 59, 71, 74, 85, 91, 132, 139, 139, 145, 147, 158, 164, 166, 182, 200, 210, 236, 239, 267, 270, 304, 326, 331, 337, 342, 348, 358, 359, 371, 374, 381, 382, 387, 391, 393, 409, 414, 426, 431, 434, 440, 448, 480, 480, 504, 536, 544, 566, 591, 753, 792, 856, 890, 890, 933, 934, 990]}, "(0, 0, ζ)": {"ζ = 0": [-26, 0, 0, 0, 54, 79, 88, 93, 101, 113, 134, 145, 147, 162, 175, 177, 181, 185, 250, 253, 255, 285, 295, 299, 302, 321, 342, 344, 348, 351, 354, 359, 360, 385, 388, 388, 389, 390, 399, 409, 421, 442, 445, 450, 479, 483, 491, 505, 521, 538, 550, 586, 791, 856, 863, 874, 892, 929, 936, 953], "ζ = 1/4*": [27, 34, 40, 50, 67, 81, 100, 110, 137, 140, 142, 167, 168, 169, 172, 175, 177, 191, 246, 262, 272, 274, 278, 294, 308, 324, 328, 350, 352, 352, 355, 378, 382, 384, 385, 391, 394, 398, 399, 406, 423, 432, 454, 457, 468, 479, 497, 511, 523, 524, 541, 577, 799, 835, 872, 887, 897, 923, 935, 948], "ζ = 1/2": [49, 49, 63, 63, 66, 66, 115, 115, 138, 138, 160, 160, 162, 162, 191, 191, 238, 238, 250, 250, 273, 273, 283, 283, 294, 294, 331, 331, 361, 361, 368, 368, 382, 382, 399, 399, 405, 405, 412, 412, 434, 434, 465, 465, 469, 469, 491, 491, 518, 518, 556, 556, 812, 812, 889, 889, 910, 910, 939, 939]}}, "density_of_states": {"bin_width_cm-1": 50, "percent_of_modes": [3, 7, 8, 9, 3, 8, 8, 14, 9, 7, 6, 2, 0, 0, 0, 2, 2, 3, 5, 1], "percent_imaginary": 0.4}, "mean_frequency_cm-1": null, "zero_point_energy_meV_per_atom": null, "vibrational_entropy_J_per_K_mol_atoms": null, "isochoric_heat_capacity_J_per_K_mol_atoms": null}, "structure": {"cell": {"a": 7.909, "b": 12.312, "c": 5.448}, "sites": [["Bi", "4c", 0, 0.0921, 0.25], ["Mg", "8g", 0.1918, 0.4114, 0.25], ["V", "4c", 0, 0.6981, 0.25], ["O", "8e", 0.1693, 0, 0], ["O", "8f", 0, 0.3838, 0.0084], ["O", "8g", 0.1744, 0.7761, 0.25]], "relaxed_in": "r²SCAN", "starting_structure": "a calculated one from the Materials Project"}, "ground_state": {"method": "r²SCAN", "program": "our DFT code", "energy_above_hull_meV_per_atom": 6, "magnetic_order": "none"}, "notes_on_the_results": {"notes": ["There are imaginary modes at 2 of the 6 wavevectors that were calculated. The lowest calculated mode is 42i cm⁻¹ at the zone-boundary point q = (1, 0, 0) ≡ (0, 1, 0). It has 62% of its kinetic energy on O, 20% on Bi and 15% on V. O moves furthest. So the crystal would distort at 0 K, unless zero-point motion prevents it. Heat can make such a structure stable, which harmonic phonons can't show.", "The sums over the modes don't count as values, since they need every mode to be real. With every imaginary mode, which is 0.4% of all, taken as a real one of the same size, the sums over the zone give a mean frequency of 377 cm⁻¹, a zero-point energy of 70.2 meV per atom, and at 298 K an entropy of 20.4 and a heat capacity of 18.6 J/(K·mol of atoms). The lowest gap in the spectrum runs from 591 to 753 cm⁻¹.", "The remaining notes are on the crystal's structure and ground state.", "Without spin–orbit coupling, a wide gap in r²SCAN of an oxide of Bi is typically within about 10% of the measured edge of absorption."]}, "run_times": {"this_property": ["Our DFT code, r²SCAN single point (20 atoms, 64 k-points): 19 s on 4 vCPUs (AMD EPYC).", "Our DFT code, r²SCAN single point, 81 runs: from 8 s (20 atoms, 64 k-points) to 41 s (40 atoms, 32 k-points) on 16 vCPUs (AMD EPYC), summing to 32 min.", "Our DFT code, r²SCAN DFPT permittivity and Born charges with their ground state (20 atoms, 48 k-points, further k-points of its own for the field's response): 13 s on 16 vCPUs (AMD EPYC).", "phonopy, phonon spectrum and thermal properties from given force constants (20 atoms): 9 s on 4 vCPUs (Intel Xeon).", "phonopy, phonon density of states from given force constants (20 atoms): 3 s on 4 vCPUs (Intel Xeon).", "phonopy, phonon dispersion from given force constants (20 atoms): 2 s on 4 vCPUs (Intel Xeon).", "Together these used 8.7 vCPU-hours."]}}